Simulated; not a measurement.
{"formula": "SiC", "space_group": "F-43m", "property": "a dopant's or impurity's charge states, levels and formation energy", "of": {"defect": "Sc on C's site"}, "series": ["Guests on C's site in SiC (F-43m)", "Sc on C's site in different crystals"], "results": {"r²SCAN": {"method": {"name": "r²SCAN supercell at one k-point, searched from several starting structures in PBEsol, corrected for its size, and set against HSE06's band edges, with the energies of the states that are stable or nearly so from a larger supercell of 144 atoms", "program": "VASP 6.6.1 for the supercells and the alignment of the band edges, and our DFT code for the host's permittivities, gap in HSE06 and competing phases, with our own scripts for the search, the relaxations and the size correction", "known_error": "As it's run here, 23 levels of single acceptors were 0.20 eV from measured ones on average, or 48% of their mean depth, and mostly too deep. It gave no value for 1 more, which may be the harder ones. The tests of the method as it's run here weren't blind: the calculation, and our rules for which values count, were refined after results on those cases had been seen, though nothing was fitted to them. With earlier builds and no larger supercell, a blind test missed our pass mark on 15 acceptors, whose depths were 0.20 eV from measured ones on average (75% of the mean depth), and mostly too large. Formation energies were checked only for 8 interstitial 3d metals in Si, and were 0.43 eV (16%) from measured ones on average, and mostly too low.", "formation_energies": "They are VASP's, all lowered by 0.15 eV, which is our DFT code's difference from it on single points at a charge of +2, each with its own elements. That is because VASP's PAW files here are lighter."}, "values": {"host_band_gap_in_HSE06_eV": 2.23, "stable_charges": [4, 3, 2, 1, 0], "transition_levels": [{"charges": "+4/+3", "above_valence_band_eV": 0.19, "below_conduction_band_eV": 2.04}, {"charges": "+3/+2", "above_valence_band_eV": 0.79, "below_conduction_band_eV": 1.43}, {"charges": "+2/+1", "above_valence_band_eV": 1.14, "below_conduction_band_eV": 1.08}, {"charges": "+1/0", "rests_on": "a hydrogen-like model with r²SCAN's band mass", "above_valence_band_eV": 2.19, "below_conduction_band_eV": 0.04, "kind": "shallow donor"}], "formation_energy_with_fermi_level_at_valence_band_top_eV": {"+5": 6.29, "+4": 5.39, "+3": 5.58, "+2": 6.37, "+1": 7.52, "0": 9.7}, "formation_energy_with_fermi_level_in_mid_gap_eV": 8.6, "growth_for_these_energies": {"favours_the_defect": "most", "chemical_potentials_from_elements_at_0_K_eV": {"Sc": -1.22, "C": -0.06}, "in_equilibrium_with": ["solid ScSi from the Materials Project"]}, "unpaired_electrons": {"+4": 1, "+3": 0, "+2": 1, "+1": 0}}, "bader_charges": {"method": "Bader's partition of r²SCAN's density in our DFT code, on VASP's structures and spins, in units of e. They are usually much smaller than formal charges.", "by_the_cell's_charge": {"+4": {"guest": 1.54, "atom_that_it_replaces": -2.89, "nearest_neighbours": [{"element": "Si", "count": 6, "mean_charge": 2.53, "in_the_perfect_crystal": 2.89}, {"element": "C", "count": 4, "mean_charge": -2.86, "in_the_perfect_crystal": -2.89}]}, "+3": {"guest": 1.45, "atom_that_it_replaces": -2.89, "nearest_neighbours": [{"element": "Si", "count": 6, "mean_charge": 2.47, "in_the_perfect_crystal": 2.89}, {"element": "C", "count": 4, "mean_charge": -2.89, "in_the_perfect_crystal": -2.89}]}, "+2": {"guest": 1.3, "atom_that_it_replaces": -2.89, "nearest_neighbours": [{"element": "Si", "count": 5, "mean_charge": 2.38, "in_the_perfect_crystal": 2.89}, {"element": "C", "count": 3, "mean_charge": -2.73, "in_the_perfect_crystal": -2.89}]}, "+1": {"guest": 1.27, "atom_that_it_replaces": -2.89, "nearest_neighbours": [{"element": "Si", "count": 6, "mean_charge": 2.37, "in_the_perfect_crystal": 2.89}, {"element": "C", "count": 3, "mean_charge": -2.71, "in_the_perfect_crystal": -2.89}]}}}, "second_code": {"method": "Our DFT code repeated the stable states in r²SCAN as single points on VASP's structures and spins, with its own PAW files and its own energies of the elements. It then searched each for a lower electronic state, with the spin free and the atoms held. The structures, the band edges, any change in a larger supercell and any hydrogen-like estimate are taken from the first calculation, so those aren't checked.", "levels_above_valence_band": {"(+4/+3)": {"VASP_eV": 0.19, "dft_eV": 0.23, "difference_as_percent_of_the_gap": 1.7}, "(+3/+2)": {"VASP_eV": 0.79, "dft_eV": 0.79, "difference_as_percent_of_the_gap": -0.2}, "(+2/+1)": {"VASP_eV": 1.14, "dft_eV": 1.15, "difference_as_percent_of_the_gap": 0.2}}, "formation_energy_from_the_elements_in_mid_gap": {"VASP_eV": 7.59, "dft_eV": 7.44, "difference_as_percent": -2.0}, "search_by_charge": {"+4": "It found no state more than 0.05 eV lower.", "+3": "It found no state more than 0.05 eV lower.", "+2": "It found no state more than 0.05 eV lower.", "+1": "It found no state more than 0.05 eV lower."}}, "g0w0": {"method": "Our DFT code ran G₀W₀ from r²SCAN, without spin–orbit coupling, on the host's own cell, with a k-mesh of 6×6×6, and on the defect's closed shells, with the supercell's 72 sites and one k-point. A closed shell's quasiparticle gives the level with the atoms held, and our own code corrects that for the cell's size, taking its charge as a point. VASP's energy of the relaxation that follows is added where an electron leaves, and subtracted where one arrives. A level that takes several electrons at once is the mean of its steps. These levels weren't converged in the cell's size or checked against measurements, and a d or f level can depend strongly on the functional from which G₀W₀ starts.", "host's_gap_eV": 2.59, "levels": {"(+4/+3)": {"r²SCAN's_level_as_percent_of_HSE06's_gap": 8, "G₀W₀'s_level_above_its_valence_band_eV": 0.14, "as_percent_of_its_gap": 5, "steps": [{"from_charge": 3, "to_charge": 4, "G₀W₀'s_level_with_the_atoms_held_eV": -0.27, "r²SCAN's_relaxation_energy_eV": 0.26, "change_in_a_larger_supercell_eV": 0.15}]}, "(+3/+2)": {"r²SCAN's_level_as_percent_of_HSE06's_gap": 36, "G₀W₀'s_level_above_its_valence_band_eV": 0.88, "as_percent_of_its_gap": 34, "steps": [{"from_charge": 3, "to_charge": 2, "G₀W₀'s_level_with_the_atoms_held_eV": 1.32, "r²SCAN's_relaxation_energy_eV": 0.23, "doubt": "Relaxed from its copy nearest the initial structure, the final state lies 0.15 eV higher in this supercell, so the relaxation energy is unsure by at least that difference.", "change_in_a_larger_supercell_eV": -0.21}]}, "(+2/+1)": {"r²SCAN's_level_as_percent_of_HSE06's_gap": 51, "G₀W₀'s_level_above_its_valence_band_eV": 1.23, "as_percent_of_its_gap": 48, "steps": [{"from_charge": 1, "to_charge": 2, "G₀W₀'s_level_with_the_atoms_held_eV": 0.88, "r²SCAN's_relaxation_energy_eV": 0.41, "change_in_a_larger_supercell_eV": -0.06}]}}}}, "HSE06": {"method": {"name": "HSE06 supercell at one k-point, with the atoms relaxed from where r²SCAN left them after a search in PBEsol, and corrected for its size, with r²SCAN's changes of energy in a larger supercell of 144 atoms", "program": "Our DFT code, after the semilocal runs in VASP 6.6.1, with our own scripts for the search, the relaxations and the size correction", "known_error": "As it's run here, 22 levels of single acceptors were 0.12 eV from measured ones on average, or 29% of their mean depth. It gave no value for 2 more, which may be the harder ones. The tests of the method as it's run here weren't blind: the calculation, and our rules for which values count, were refined after results on those cases had been seen, though nothing was fitted to them."}, "values": {"host_band_gap_eV": 2.23, "stable_charges": [4, 3, 2, 1, 0], "transition_levels": [{"charges": "+4/+3", "above_valence_band_eV": 0.11, "below_conduction_band_eV": 2.12}, {"charges": "+3/+2", "above_valence_band_eV": 0.65, "below_conduction_band_eV": 1.57}, {"charges": "+2/+1", "above_valence_band_eV": 1.0, "below_conduction_band_eV": 1.23}, {"charges": "+1/0", "rests_on": "a hydrogen-like model with r²SCAN's band mass", "above_valence_band_eV": 2.19, "below_conduction_band_eV": 0.04, "kind": "shallow donor"}]}}, "DD-RSH-CAM": {"method": {"name": "DD-RSH-CAM supercell at one k-point, with the atoms relaxed from where r²SCAN left them after a search in PBEsol, and corrected for its size, with r²SCAN's changes of energy in a larger supercell of 144 atoms", "program": "Our DFT code, after the semilocal runs in VASP 6.6.1, with our own scripts for the search, the relaxations and the size correction", "known_error": "As it's run here, 20 levels of single acceptors were 0.53 eV from measured ones on average, or 122% of their mean depth, and mostly too deep. We count that as a miss. It gave no value for 4 more, which may be the harder ones. The tests of the method as it's run here weren't blind: the calculation, and our rules for which values count, were refined after results on those cases had been seen, though nothing was fitted to them."}, "values": {"host_band_gap_eV": 2.44, "stable_charges": [4, 3, 2, 1, 0], "transition_levels": [{"charges": "+4/+3", "above_valence_band_eV": 0.26, "below_conduction_band_eV": 2.19}, {"charges": "+3/+2", "above_valence_band_eV": 0.82, "below_conduction_band_eV": 1.62}, {"charges": "+2/+1", "above_valence_band_eV": 1.17, "below_conduction_band_eV": 1.27}, {"charges": "+1/0", "rests_on": "a hydrogen-like model with r²SCAN's band mass", "above_valence_band_eV": 2.4, "below_conduction_band_eV": 0.04, "kind": "shallow donor"}]}}}, "agreement": "The functionals r²SCAN, HSE06 and DD-RSH-CAM agree that this defect can turn positive (a donor level), and that it is stable at a charge of +4, +3, +2, +1 and 0. A level counts here however deep it is, and needn't dope the crystal. Of the levels that can be compared, (+4/+3) differs most: r²SCAN, HSE06 and DD-RSH-CAM put it 9%, 5% and 11% of the way up their gaps, and differ by 6% of the gap. These results aren't independent: the hybrids start from r²SCAN's structures and spins, or from each other's, and try no other charge, and r²SCAN takes HSE06's band edges.", "formation_energy_from_the_elements_in_mid_gap": {"about": "The guest comes from its element at 0 K, and any atom that it replaces returns to its own, so no compound limits their chemical potentials. The Fermi level is in the middle of HSE06's gap, and each method has its own lowest charge there. The elements have r²SCAN's structures and magnetic orders in each method, but for weak moments and moves worth under 0.05 eV, and any change that r²SCAN found in a larger supercell is added in each, except as the notes on HSE06 say. Unless it's noted otherwise, the r²SCAN and rev-vdW-DF2 values are VASP's, shifted by our DFT code's difference from it on single points in r²SCAN. The HSE06 value comes from the same code and supercells as its levels, with no dispersion forces. The rev-vdW-DF2 value comes from single points in VASP on r²SCAN's structures and spins, at each charge within 0.5 eV of the lowest in r²SCAN. HSE06's and rev-vdW-DF2's formation energies haven't been checked against measurements. The charge in mid-gap is +2 in r²SCAN, +1 in HSE06, +1 in rev-vdW-DF2. HSE06's value rests on elemental Sc, and a hybrid is poorly suited to a metal with partly filled d bands.", "r²SCAN": {"program": "VASP, shifted towards our DFT code", "charge": 2, "energy_eV": 7.44}, "HSE06": {"program": "our DFT code", "charge": 1, "energy_eV": 7.37, "by_charge_with_fermi_level_at_valence_band_top_eV": {"+4": 4.5, "+3": 4.6, "+2": 5.26, "+1": 6.25}}, "rev-vdW-DF2": {"program": "VASP, shifted towards our DFT code", "charge": 1, "energy_eV": 6.92}, "agreement": {"on_the_sign": "they agree", "spread_eV": 0.52, "spread_as_percent_of_the_mean_size": 7}}, "explaining_quantities": {"about": "These are for the first supercell, and the charges that came out stable, except those whose energy is only an estimate. Each functional relaxes from the last one's structure, and stops once it's predicted to gain under 8 meV more (16 in r²SCAN, after its first step), so distances may be a few hundredths of an Å off its own minimum, or still the last one's. One k-point can split bonds that should be equal, by as much as 6% for a soft centre in a narrow gap, and so a splitting of that size doesn't show a real distortion. A guest's move off its site may be false too. Orbitals are Kohn–Sham ones at the supercell's one k-point, which misses the band edges, and count from that functional's own valence-band top with no correction for the cell's charge, so they aren't transition levels. The nearest atoms needn't all be bonded.", "host_band_edges_on_r²SCAN's_structure_with_the_mean_potentials_aligned": {"r²SCAN": {"valence_band_top_eV": 0.0, "conduction_band_bottom_eV": 1.72}, "HSE06": {"valence_band_top_eV": -0.49, "conduction_band_bottom_eV": 1.74}}, "host_static_permittivity_in_r²SCAN_principal_values": [9.9, 9.9, 9.9], "r²SCAN": {"moments_and_shares": "within VASP's atomic spheres", "nearest_atoms_of_the_replaced_atom_Å": {"Si": [1.89, 1.89, 1.89, 1.89]}, "by_charge": {"+4": {"nearest_atoms_Å": {"Si": [2.37, 2.38, 2.75, 2.76, 2.78, 2.79], "C": [2.43, 2.43, 2.44, 2.44]}, "guest_off_its_site_Å": 1.08, "largest_move_of_a_host_atom_Å": 0.91, "the_cell's_moment_μB": 1, "moment_on_the_guest_μB": 0.31, "highest_filled_orbital": {"eV": 0.17, "percent_on_the_guest": 38}, "lowest_empty_orbital": {"eV": 0.78, "percent_on_the_guest": 36}}, "+3": {"nearest_atoms_Å": {"Si": [2.35, 2.36, 2.75, 2.75, 2.78, 2.79], "C": [2.44, 2.45, 2.45, 2.45]}, "guest_off_its_site_Å": 1.08, "largest_move_of_a_host_atom_Å": 0.88, "the_cell's_moment_μB": 0, "highest_filled_orbital": {"eV": 0.5, "percent_on_the_guest": 36}, "lowest_empty_orbital": {"eV": 1.51, "percent_on_the_guest": 48}}, "+2": {"nearest_atoms_Å": {"C": [2.17, 2.18, 2.19], "Si": [2.31, 2.34, 2.37, 2.62, 2.64, 2.66]}, "guest_off_its_site_Å": 1.3, "largest_move_of_a_host_atom_Å": 0.54, "the_cell's_moment_μB": 1, "moment_on_the_guest_μB": 0.31, "highest_filled_orbital": {"eV": 0.78, "percent_on_the_guest": 38}, "lowest_empty_orbital": {"eV": 1.58, "percent_on_the_guest": 40}}, "+1": {"nearest_atoms_Å": {"C": [2.15, 2.16, 2.16], "Si": [2.32, 2.32, 2.32, 2.6, 2.61, 2.62]}, "guest_off_its_site_Å": 1.33, "largest_move_of_a_host_atom_Å": 0.41, "the_cell's_moment_μB": 0, "highest_filled_orbital": {"eV": 0.99, "percent_on_the_guest": 37}, "lowest_empty_orbital": {"eV": 2.21, "percent_on_the_guest": 28}}}}, "HSE06": {"moments_and_shares": "Hirshfeld's and Voronoi's, in our DFT code", "nearest_atoms_of_the_replaced_atom_Å": {"Si": [1.89, 1.89, 1.89, 1.89]}, "by_charge": {"+4": {"nearest_atoms_Å": {"Si": [2.36, 2.36, 2.74, 2.74, 2.79, 2.8], "C": [2.43, 2.43, 2.43, 2.43]}, "guest_off_its_site_Å": 1.1, "largest_move_of_a_host_atom_Å": 0.89, "the_cell's_moment_μB": 1, "moment_on_the_guest_μB": 0.33, "highest_filled_orbital": {"eV": 0.35, "percent_on_the_guest": 26}, "lowest_empty_orbital": {"eV": 1.39, "percent_on_the_guest": 16}}, "+3": {"nearest_atoms_Å": {"Si": [2.34, 2.34, 2.74, 2.74, 2.78, 2.79], "C": [2.44, 2.45, 2.45, 2.45]}, "guest_off_its_site_Å": 1.1, "largest_move_of_a_host_atom_Å": 0.86, "the_cell's_moment_μB": 0, "highest_filled_orbital": {"eV": 0.76, "percent_on_the_guest": 21}, "lowest_empty_orbital": {"eV": 2.28, "percent_on_the_guest": 27}}, "+2": {"nearest_atoms_Å": {"C": [2.15, 2.16, 2.17], "Si": [2.34, 2.34, 2.38, 2.61, 2.63, 2.64]}, "guest_off_its_site_Å": 1.32, "largest_move_of_a_host_atom_Å": 0.55, "the_cell's_moment_μB": 1, "moment_on_the_guest_μB": 0.29, "highest_filled_orbital": {"eV": 0.95, "percent_on_the_guest": 20}, "lowest_empty_orbital": {"eV": 2.19, "percent_on_the_guest": 18}}, "+1": {"nearest_atoms_Å": {"C": [2.13, 2.14, 2.14], "Si": [2.32, 2.32, 2.32, 2.6, 2.61, 2.62]}, "guest_off_its_site_Å": 1.34, "largest_move_of_a_host_atom_Å": 0.41, "the_cell's_moment_μB": 0, "highest_filled_orbital": {"eV": 1.04, "percent_on_the_guest": 19}, "lowest_empty_orbital": {"eV": 2.78, "percent_on_the_guest": 8}}}}, "DD-RSH-CAM": {"moments_and_shares": "Hirshfeld's and Voronoi's, in our DFT code", "nearest_atoms_of_the_replaced_atom_Å": {"Si": [1.89, 1.89, 1.89, 1.89]}, "by_charge": {"+4": {"nearest_atoms_Å": {"Si": [2.36, 2.37, 2.74, 2.74, 2.8, 2.81], "C": [2.42, 2.42, 2.42, 2.43]}, "guest_off_its_site_Å": 1.1, "largest_move_of_a_host_atom_Å": 0.9, "the_cell's_moment_μB": 1, "moment_on_the_guest_μB": 0.3, "highest_filled_orbital": {"eV": 0.39, "percent_on_the_guest": 23}, "lowest_empty_orbital": {"eV": 1.67, "percent_on_the_guest": 14}}, "+3": {"nearest_atoms_Å": {"Si": [2.35, 2.36, 2.74, 2.74, 2.79, 2.8], "C": [2.43, 2.44, 2.44, 2.44]}, "guest_off_its_site_Å": 1.1, "largest_move_of_a_host_atom_Å": 0.88, "the_cell's_moment_μB": 0, "highest_filled_orbital": {"eV": 0.77, "percent_on_the_guest": 19}, "lowest_empty_orbital": {"eV": 2.56, "percent_on_the_guest": 25}}, "+2": {"nearest_atoms_Å": {"C": [2.14, 2.14, 2.17], "Si": [2.33, 2.34, 2.39, 2.63, 2.63, 2.65]}, "guest_off_its_site_Å": 1.32, "largest_move_of_a_host_atom_Å": 0.56, "the_cell's_moment_μB": 1, "moment_on_the_guest_μB": 0.28, "highest_filled_orbital": {"eV": 0.97, "percent_on_the_guest": 19}, "lowest_empty_orbital": {"eV": 2.48, "percent_on_the_guest": 17}}, "+1": {"nearest_atoms_Å": {"C": [2.13, 2.14, 2.14], "Si": [2.32, 2.32, 2.32, 2.59, 2.61, 2.61]}, "guest_off_its_site_Å": 1.35, "largest_move_of_a_host_atom_Å": 0.41, "the_cell's_moment_μB": 0, "highest_filled_orbital": {"eV": 1.04, "percent_on_the_guest": 18}, "lowest_empty_orbital": {"eV": 3.02, "percent_on_the_guest": 7}}}}}, "structure": {"host": {"relaxed_in": "r²SCAN", "relaxed_by": "our DFT code", "cell": {"a": 4.357}, "sites": [["Si", "4a", 0, 0, 0], ["C", "4c", 0.25, 0.25, 0.25]], "starting_structure": "a measured one from the Crystallography Open Database"}, "defect_in_r²SCAN": {"supercell_vectors_Å": [[0.0, -4.357, 8.713], [8.713, 0.0, 4.357], [-4.357, 8.713, 0.0]], "the_16_nearest_atoms_from_the_guest_by_charge_Å": {"+4": [["Si", 0.42, -1.65, 1.65], ["Si", 0.43, 1.65, -1.66], ["C", 1.11, -0.01, 2.16], ["C", 1.11, 2.17, -0.02], ["C", 1.11, 0.01, -2.17], ["C", 1.11, -2.17, 0.02], ["Si", 2.28, 1.1, 1.09], ["Si", 2.28, -1.1, -1.09], ["Si", -2.32, 1.09, 1.08], ["Si", -2.32, -1.1, -1.09], ["C", -1.08, -2.13, -2.1], ["C", -1.07, 2.13, 2.11], ["C", 3.3, 0.0, 0.0], ["C", -1.13, 2.26, -2.26], ["C", -1.14, -2.26, 2.27], ["Si", -0.01, -1.1, -3.25]], "+3": [["Si", 0.42, -1.62, 1.65], ["Si", 0.42, 1.63, -1.65], ["C", 1.13, 0.01, 2.17], ["C", 1.13, -0.01, -2.17], ["C", 1.13, -2.18, 0.02], ["C", 1.13, 2.18, -0.03], ["Si", 2.28, -1.1, -1.09], ["Si", 2.27, 1.11, 1.08], ["Si", -2.32, 1.1, 1.08], ["Si", -2.33, -1.09, -1.09], ["C", -1.09, -2.12, -2.1], ["C", -1.07, 2.13, 2.1], ["C", 3.3, 0.01, 0.0], ["C", -1.14, -2.25, 2.26], ["C", -1.14, 2.27, -2.27], ["Si", 0.0, -1.09, -3.25]], "+2": [["C", -0.8, 1.46, 1.39], ["C", 1.46, -0.76, 1.43], ["C", 1.42, 1.44, -0.83], ["Si", -2.24, 0.43, 0.37], ["Si", 0.41, 0.43, -2.26], ["Si", 0.56, -2.23, 0.55], ["Si", 0.33, 0.38, 2.57], ["Si", 2.6, 0.36, 0.29], ["Si", 0.34, 2.62, 0.3], ["Si", -1.78, -1.67, -1.79], ["C", -0.8, -2.97, 1.48], ["C", 1.49, -2.98, -0.81], ["C", -3.05, -0.74, 1.49], ["C", 1.51, -0.76, -3.06], ["C", -3.05, 1.54, -0.81], ["C", -0.8, 1.53, -3.06]], "+1": [["C", -0.81, 1.43, 1.39], ["C", 1.42, -0.82, 1.41], ["C", 1.42, 1.41, -0.83], ["Si", 0.38, -2.25, 0.38], ["Si", 0.37, 0.38, -2.26], ["Si", -2.26, 0.38, 0.35], ["Si", 0.32, 0.33, 2.56], ["Si", 2.58, 0.31, 0.3], ["Si", 0.34, 2.58, 0.3], ["Si", -1.71, -1.69, -1.7], ["C", 1.5, -0.81, -3.05], ["C", -3.07, -0.79, 1.49], ["C", -0.81, -3.06, 1.5], ["C", 1.5, -3.07, -0.8], ["C", -0.81, 1.5, -3.08], ["C", -3.07, 1.51, -0.81]]}}}, "notes": {"on all the methods": ["Charges from +5 to −1 were calculated, in a supercell of 72 atoms whose images lie 9.7 Å apart. There, at one mean-value k-point, away from Γ, VASP relaxed 112 defect structures with PBEsol, and then, with r²SCAN, the best at each charge that the defect held. A relaxation stops, often at its first step in the second functional, once it is predicted to gain under 4 meV more in the first or 8 meV in the second (16 after its first step), and that gain is counted. One that runs out of steps may have up to 50 meV left. The size correction (after Kumagai and Oba) uses a static permittivity of 9.9. Of the structures in PBEsol, 60 began from random distortions, at charges of +4, +3, +2, +1 and 0. Where PBEsol left other forms near the best there, the lowest few were relaxed in r²SCAN too. Last, nine in PBEsol began from the best structure of a nearby charge. That stage, with its finds carried to nearby charges, lowered the first supercell's own state by 0.06 eV at 0. Since the first supercell's size can decide between close structures, two more of them, at a charge of +2, were relaxed in r²SCAN in a larger one too. So were three that came of relaxing a winner's structure at a nearby charge in the first supercell, at charges of +4, +3 and +1. For the charge +2 such a structure lies 0.13 eV (6% of HSE06's gap) below the earlier choice there, and 0.22 eV above it in the first supercell. It takes that one's place in both cells. A structure that was replaced didn't go on to the hybrids, in which it could be the lower.", "Only the nearest neighbours are listed, so longer bonds may be left out.", "Every value leaves out spin–orbit coupling, which in r²SCAN hardly changes the host's gap.", "The host was relaxed with its symmetry kept. On a coarser k-mesh that both codes took, VASP's gap with the supercell's PAW files differs from our DFT code's in HSE06 by +0.004 eV (+0.2%), and in DD-RSH-CAM by +0.025 eV (+1.0%).", "DD-RSH-CAM's share of exact exchange comes from the electronic permittivity in r²SCAN, and wasn't made self-consistent. Fitted to the screening in the random-phase approximation on r²SCAN's bands, its inverse range is 1.45 Å⁻¹.", "The search can still miss a lower structure. In 91 settled defects of a random sample, twelve further random starting structures at each charge that they held lowered the least energy at some Fermi level by over 0.1 eV in 11, in r²SCAN's first supercell. The median of those falls was 0.4 eV (17% of the gap), and the largest 1.9 eV. Counting unstable charges too, 27 of 424 states fell by over 0.1 eV. This record's values include no such further random structures.", "At a charge of 0, the stage with random starts replaced the search's earlier state, for a gain of under 0.5 eV. That earlier state didn't go on to any larger supercell or hybrid, where it could be the lower. ", "To scale any error here, 0.1 eV is 4.5% of this crystal's gap in HSE06. The tests and other runs of ours that the methods' notes cite mostly used earlier builds of the programs."], "on r²SCAN": ["Aligned by the mean electrostatic potential, HSE06's valence-band top lies 0.49 eV below r²SCAN's, and its conduction-band bottom 0.01 eV above r²SCAN's, whose gap is 1.72 eV with the supercell's settings. Unless it is said below, a deep level stays put while those edges move, so its depth changes by that edge's shift.", "With r²SCAN, VASP also relaxed the states that are stable or nearly so in a larger supercell, of 144 atoms whose images lie 12.7 Å apart, and corrected them likewise. That changed their energies by +0.12 eV at +4, +0.26 eV at +3, −0.01 eV at +2, −0.01 eV at +1 and +0.08 eV at 0. The results include those changes, while the structures are the first cell's. Any other charge takes the change of the nearest one that was repeated, or of that one's earlier structure where the larger cell chose another. Counting from the valence-band top, and with the structures that the larger cell chose, the first cell alone gave (+4/+3) at 0.04 eV; (+3/+2) at 1.06 eV; (+2/+1) at 1.14 eV; (+1/0) shallow, about 0.041 eV from the conduction-band bottom by a hydrogen-like model. A still larger cell might move (+4/+3) and (+3/+2) by up to as much again, either way. For the charge +2 the larger cell seems to have fallen into a lower form. Relaxed again in r²SCAN from DD-RSH-CAM's structure, the first cell reaches a like one, 0.06 eV below its earlier state. So at that charge r²SCAN's structure, orbitals and any capture are that form's, as are any single points on it, while its energy is still the larger cell's.", "The level (+1/0) is shallow: no deeper state of its electron was found by a search that began in PBEsol, and a hydrogen-like model with a calculated band mass of 0.29 free-electron masses binds it by roughly 0.041 eV.", "At a charge of +1, it has 3 C at 2.16 Å and 6 Si at 2.32 to 2.62 Å, where C had 4 Si at 1.89 Å (of which 1 Si is now 2.94 Å away), and lies 1.3 Å off the site. At a charge of +2, with one unpaired electron and 70% of the atoms' spin on one Sc and one Si, it has 3 C at 2.18 Å and 5 Si at 2.31 to 2.64 Å, where C had 4 Si at 1.89 Å (of which 1 Si is now 3.03 Å away), and lies 1.3 Å off the site. At a charge of +3, it has 6 Si at 2.35 to 2.79 Å and 4 C at 2.45 Å, where C had 4 Si at 1.89 Å, and lies 1.1 Å off the site, and 2 Si atoms have moved 0.9 Å away from the defect's site. At a charge of +4, with one unpaired electron and 49% of the atoms' spin on one Sc, it has 6 Si at 2.37 to 2.79 Å and 4 C at 2.44 Å, where C had 4 Si at 1.89 Å, and lies 1.1 Å off the site, and 2 Si atoms have moved 0.9 Å away from the defect's site.", "Where Sc has a partly filled d or f shell, its levels are less sure, since r²SCAN misplaces such a shell. That near the valence-band top, and at so high a charge, (+4/+3) may not lie in the gap at all, given the error of the correction for the cell's size.", "With the Fermi level at the valence-band top, the formation energy is 12.56 eV at a charge of −1. By these runs that charge is never stable, and in a larger cell the defect may not keep it.", "The supercell's shape and volume were held, and the strain around this Sc reaches its images, so the formation energies may be too high or too low.", "At a charge of +5, where it isn't stable, the last carriers may be the band's own, which only so small a cell holds near the defect. The size correction reaches 5.1 eV in the first supercell, so the energy at a charge of +5, +4 and +3 is less sure. The level (+4/+3) lies inside r²SCAN's own valence band, and would leave the gap if it moved with that edge to HSE06's.", "The chemical potentials rest on energies at 0 K in r²SCAN, by our DFT code, of the elements, the host and any competing phases, each relaxed within its symmetry and searched for lower magnetic states in small cells. Those phases were picked from lists of known and predicted crystals by earlier calculations and learned potentials' estimates, so one may have been missed. Unmeasured cells that seem to be only the host with a little of the guest weren't counted.", "The formation energy depends only on the difference between the two chemical potentials, and other pairs may give the same."], "on HSE06": ["Our DFT code then relaxed the perfect cell and ten of the defect's structures in HSE06, on the same lattice. The perfect cell's atoms hardly moved. The valence-band top is the perfect cell's highest level, moved by HSE06's step from its k-point to the true top, and the gap of 2.2 eV is HSE06's by our DFT code.", "At each structure's end our DFT code searched for a lower electronic state, with the net spin free. The atoms were held in that search, so it can miss a state that is lower only once they have moved. At a charge of +2 the state that counts is that search's, with one unpaired electron, and lies 0.43 eV below the state with three unpaired electrons from which the search began, which is part of its gain on relaxing.", "With r²SCAN, VASP also relaxed the states that are stable or nearly so in a larger supercell, of 144 atoms whose images lie 12.7 Å apart, and corrected them likewise. That changed their energies by +0.12 eV at +4, +0.26 eV at +3, −0.01 eV at +2, −0.01 eV at +1 and +0.08 eV at 0. HSE06 wasn't run in that cell, and its energies at those charges are given the same changes. A still larger cell might move a level by up to as much again, either way. Any other charge takes the change of the nearest one that was repeated, or of that one's earlier structure where the larger cell chose another. An exception is a charge of +2, where HSE06's energy is changed by +0.06 eV instead. There the larger cell seems to have fallen into a lower form that HSE06's cell already has, and whose gain would otherwise count twice. Relaxed in r²SCAN from HSE06's structure, and corrected likewise, the first cell too ends below its earlier energy, by at least the part that is left out.", "As the Fermi level rises through the gap, the defect's charge goes from +4 to +3, then +2, then +1, then 0. (+4/+3) lies 0.11 eV above the valence-band top and 2.12 eV below the conduction-band bottom. (+3/+2) lies 0.65 eV above the valence-band top and 1.57 eV below the conduction-band bottom. (+2/+1) lies 1.00 eV above the valence-band top and 1.23 eV below the conduction-band bottom. (+1/0) is shallow: no deeper state of its electron was found, and a hydrogen-like model with a calculated band mass of 0.29 free-electron masses binds it by roughly 0.041 eV. No negative state was found to be stable in the gap (though the crossing (+1/−1) lies only 0.25 eV inside the conduction band).", "Counting from the valence-band top, the study from r²SCAN's energies, in the same gap, has (+4/+3) at 0.19 eV; (+3/+2) at 0.79 eV; (+2/+1) at 1.14 eV; (+1/0) shallow, about 0.041 eV from the conduction-band bottom by a hydrogen-like model.", "At a charge of +1, it has 3 C at 2.13 Å and 4 Si at 2.32 to 2.60 Å, where C had 4 Si at 1.89 Å (of which 1 Si is now 2.94 Å away), and lies 1.3 Å off the site. At a charge of +2, with one unpaired electron and 57% of the atoms' spin on one Sc and one Si, it has 3 C at 2.16 Å and 4 Si at 2.34 to 2.61 Å, where C had 4 Si at 1.89 Å (of which 1 Si is now 3.05 Å away), and lies 1.3 Å off the site. At a charge of +3, it has 6 Si at 2.34 to 2.79 Å and 4 C at 2.44 Å, where C had 4 Si at 1.89 Å, and lies 1.1 Å off the site, and 2 Si atoms have moved 0.9 Å away from the defect's site. At a charge of +4, with one unpaired electron and 33% of the atoms' spin on one Sc, it has 6 Si at 2.36 to 2.80 Å and 4 C at 2.43 Å, where C had 4 Si at 1.89 Å, and lies 1.1 Å off the site, and 2 Si atoms have moved 0.9 Å away from the defect's site.", "The defect's own relaxation in HSE06 gained 0.05 eV at +5, 0.02 eV at +4, 0.03 eV at +3, 0.44 eV at +2, 0.01 eV at +1, 0.01 eV at 0 and 0.02 eV at −1.", "Where Sc has a partly filled d or f shell, its levels are less sure, since its starting structures and spins come from semilocal functionals, and a hybrid too can misplace such a shell. That near the valence-band top, and at so high a charge, (+4/+3) may not lie in the gap at all, given the error of the correction for the cell's size.", "These further numbers aren't settled. Another state at a charge of 0 isn't counted, since a carrier has a wide orbital, which in so small a cell gains too much by exchange with itself. If it is counted, then by HSE06's own states, at +5, +4, +3, +2, +1, 0 and −1, (+1/0) lies 0.18 eV inside the conduction band. The energy of so spread an electron depends on the cell. At its one k-point, the perfect crystal's lowest empty level lies 0.73 eV above the conduction-band bottom, and the electron gains up to 0.18 eV by exchange with itself.", "A shallow level's depth isn't the hybrid's own, since the model takes the mass and permittivity that the study in r²SCAN used."], "on DD-RSH-CAM": ["Our DFT code then relaxed the perfect cell and eleven of the defect's structures in DD-RSH-CAM, on the same lattice. The perfect cell's atoms hardly moved. The valence-band top is the perfect cell's highest level, moved by DD-RSH-CAM's step from its k-point to the true top, and the gap of 2.4 eV is DD-RSH-CAM's by our DFT code. DD-RSH-CAM's share of exact exchange falls from 100% at short range to 15% at long range, which is the inverse of the crystal's electronic permittivity, and is half way between at 0.3 Å.", "At each structure's end our DFT code searched for a lower electronic state, with the net spin free. The atoms were held in that search, so it can miss a state that is lower only once they have moved. At a charge of +2 the state that counts is that search's, with one unpaired electron, and lies 0.43 eV below the state with three unpaired electrons from which the search began, which is part of its gain on relaxing.", "With r²SCAN, VASP also relaxed the states that are stable or nearly so in a larger supercell, of 144 atoms whose images lie 12.7 Å apart, and corrected them likewise. That changed their energies by +0.12 eV at +4, +0.26 eV at +3, −0.01 eV at +2, −0.01 eV at +1 and +0.08 eV at 0. DD-RSH-CAM wasn't run in that cell, and its energies at those charges are given the same changes. A still larger cell might move a level by up to as much again, either way. Any other charge takes the change of the nearest one that was repeated, or of that one's earlier structure where the larger cell chose another. An exception is a charge of +2, where DD-RSH-CAM's energy is changed by +0.05 eV instead. There the larger cell seems to have fallen into a lower form that DD-RSH-CAM's cell already has, and whose gain would otherwise count twice. Relaxed in r²SCAN from DD-RSH-CAM's structure, and corrected likewise, the first cell too ends below its earlier energy, by at least the part that is left out.", "As the Fermi level rises through the gap, the defect's charge goes from +4 to +3, then +2, then +1, then 0. (+4/+3) lies 0.26 eV above the valence-band top and 2.19 eV below the conduction-band bottom. (+3/+2) lies 0.82 eV above the valence-band top and 1.62 eV below the conduction-band bottom. (+2/+1) lies 1.17 eV above the valence-band top and 1.27 eV below the conduction-band bottom. (+1/0) is shallow: no deeper state of its electron was found, and a hydrogen-like model with a calculated band mass of 0.29 free-electron masses binds it by roughly 0.041 eV. No negative state was found to be stable in the gap (though the crossing (+1/−1) lies only 0.14 eV inside the conduction band).", "Counting from the valence-band top, the study from r²SCAN's energies, in HSE06's gap of 2.2 eV, has (+4/+3) at 0.19 eV; (+3/+2) at 0.79 eV; (+2/+1) at 1.14 eV; (+1/0) shallow, about 0.041 eV from the conduction-band bottom by a hydrogen-like model. That puts (+4/+3) 2.04 eV, (+3/+2) 1.43 eV and (+2/+1) 1.08 eV below HSE06's conduction-band bottom.", "At a charge of +1, it has 3 C at 2.14 Å and 4 Si at 2.32 to 2.59 Å, where C had 4 Si at 1.89 Å (of which 1 Si is now 2.95 Å away), and lies 1.3 Å off the site. At a charge of +2, with one unpaired electron and 56% of the atoms' spin on one Si and one Sc, it has 3 C at 2.14 to 2.17 Å and 3 Si at 2.33 to 2.39 Å, where C had 4 Si at 1.89 Å (of which 1 Si is now 3.06 Å away), and lies 1.3 Å off the site. At a charge of +3, it has 6 Si at 2.35 to 2.80 Å and 4 C at 2.44 Å, where C had 4 Si at 1.89 Å, and lies 1.1 Å off the site, and 2 Si atoms have moved 0.9 Å away from the defect's site. At a charge of +4, with one unpaired electron and 54% of the atoms' spin on one Sc and two Si, it has 6 Si at 2.36 to 2.81 Å and 4 C at 2.42 Å, where C had 4 Si at 1.89 Å, and lies 1.1 Å off the site, and 2 Si atoms have moved 0.9 Å away from the defect's site.", "The defect's own relaxation in DD-RSH-CAM gained 0.05 eV at +5, 0.02 eV at +4, 0.02 eV at +3, 0.45 eV at +2, 0.02 eV at +1, 0.01 eV at 0 and 0.03 eV at −1.", "Where Sc has a partly filled d or f shell, its levels are less sure, since its starting structures and spins come from semilocal functionals, and a hybrid too can misplace such a shell. That near the valence-band top, and at so high a charge, (+4/+3) may not lie in the gap at all, given the error of the correction for the cell's size.", "These further numbers aren't settled. Another state at a charge of 0 isn't counted, since a carrier has a wide orbital, which in so small a cell gains too much by exchange with itself. If it is counted, then by DD-RSH-CAM's own states, at +5, +4, +3, +2, +1, 0 and −1, (+1/0) lies 0.08 eV inside the conduction band. The energy of so spread an electron depends on the cell. At its one k-point, the perfect crystal's lowest empty level lies 0.74 eV above the conduction-band bottom, and the electron gains up to 0.31 eV by exchange with itself.", "A shallow level's depth isn't the hybrid's own, since the model takes the mass and permittivity that the study in r²SCAN used."]}, "run_times": ["HSE06 single point, with a search for lower states, in our DFT code (72 atoms): 85 s on 8 vCPUs (AMD EPYC).", "HSE06 relaxation, with a search for lower states, in our DFT code, 3 runs (72 atoms): 34 to 1,481 s each on 8 vCPUs (AMD EPYC, Intel Xeon).", "HSE06 band edges of the host in our DFT code (2 atoms): 5 s on 16 vCPUs (AMD EPYC).", "HSE06 relaxation, with a search for lower states, in our DFT code, 8 runs (72 atoms): 11 to 24 s each on one H200.", "DD-RSH-CAM single point, with a search for lower states, in our DFT code (72 atoms): 107 s on 8 vCPUs (AMD EPYC).", "DD-RSH-CAM relaxation, with a search for lower states, in our DFT code, 3 runs (72 atoms): 48 to 2,102 s each on 8 vCPUs (AMD EPYC, Intel Xeon).", "DD-RSH-CAM band edges of the host in our DFT code (2 atoms): 7 s on 16 vCPUs (AMD EPYC).", "DD-RSH-CAM relaxation, with a search for lower states, in our DFT code, 9 runs (72 atoms): 20 to 41 s each on one H200.", "HSE06 single point of a reference in our DFT code, 2 runs (2 to 4 atoms): 16 to 38 s each on 8 vCPUs (AMD EPYC, Intel Xeon).", "r²SCAN single point, with a search for lower states, in our DFT code, 5 runs (72 atoms): 31 to 36 s each on 8 vCPUs (AMD EPYC).", "r²SCAN single point of a reference in our DFT code, 2 runs (2 to 4 atoms): 4 to 13 s each on 8 vCPUs (AMD EPYC).", "G₀W₀ of the host in our DFT code (2 atoms): 5 s on 16 vCPUs (AMD EPYC).", "G₀W₀ of a doped supercell in our DFT code, 2 runs (72 atoms): 32 to 75 s each on 16 vCPUs (AMD EPYC)."]}